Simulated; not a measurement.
{"series": "Knocking atoms off α-cristobalite SiO₂(101) with 4.9 F per nm², then modified (added HF: 8 in the cell, or 4.9 per nm²), along the normal", "what_changes": "the kicked atoms", "about": "These values are gathered from the members' own records, and the series may have further members that aren't given here. A pair of members is compared in the methods that have both. The methods disagree on it if two put it in opposite orders, each by more than any stated margin, and it's otherwise too close to tell if one is within that margin. Signs are counted likewise. A percentage is null where the mean size is within the margin. Agreement between methods doesn't show that they're right.", "quantities": [{"quantity": "the least kick that takes it off, in eV", "methods_and_checks": ["Molecular dynamics in r²SCAN in VASP, on few k-points, with each threshold found to within 3%. Where surfaces are compared, each has one site, chosen for its few bonds to the host, and beside a foreign atom if any is. It needn't be the easiest site. A group's atoms all get the same velocity, and the threshold for a recoil of just one of them could be quite different. A sample was searched again in other functionals. Three thresholds in r²SCAN were checked against electron-beam damage. A threshold's largest part is the energy to free an atom, which was checked by 24 elements' cohesive energies, without zero-point or spin–orbit terms. In r²SCAN those are a mean of 0.36 eV (6%) off, and the differences between elements 0.51 eV (25%), of which 94% have the right sign. The three thresholds meet the marks that were set beforehand, and those differences miss theirs, of 20%. Neither check has a surface of this sort, so it's unchecked."], "members": [{"member": "H from atom 92, with 1 bond to F", "note": "Its own record lists doubts.", "r²SCAN": 7.25}, {"member": "HF from atom 93, with 0 bonds to the rest", "note": "Its own record lists doubts.", "r²SCAN": 1.09}]}, {"quantity": "the frozen removal energy, in eV", "methods_and_checks": ["In VASP, on few k-points. The energy to take the kicked atoms far away with every atom frozen, theirs and the slab's, as single points on the r²SCAN structure. The slab and the free atoms are each neutral, and each the lowest that a few starting spins led to. The other methods start from r²SCAN's electronic states, and only rVV10 has long-range dispersion. Nothing relaxes, so it's more than a desorption energy. It can't be measured."], "members": [{"member": "H from atom 92, with 1 bond to F", "note": "Its own record lists doubts.", "r²SCAN": 6.39, "r²SCAN+rVV10": 6.41, "PBEsol": 6.56, "RPBE": 5.99, "HSE06": 6.51}, {"member": "HF from atom 93, with 0 bonds to the rest", "note": "Its own record lists doubts.", "r²SCAN": 1.1, "r²SCAN+rVV10": 1.2, "PBEsol": 1.08, "RPBE": 0.65, "HSE06": 0.97}], "agreement": {"margin": 0.1, "all methods": {"on_each_member's_sign": {"agree": 2, "disagree": 0}, "on_each_pair's_order": {"agree": 1, "disagree": 0}}, "r²SCAN+rVV10 against r²SCAN": {"on_each_member's_sign": {"agree": 2, "disagree": 0}, "on_each_pair's_order": {"agree": 1, "disagree": 0}, "mean_difference": 0.06, "mean_absolute_difference_as_percent_of_the_mean_size": 1.6, "mean_absolute_difference_in_changes_between_members_as_percent_of_their_mean_size": 1.5}, "PBEsol against r²SCAN": {"on_each_member's_sign": {"agree": 2, "disagree": 0}, "on_each_pair's_order": {"agree": 1, "disagree": 0}, "mean_difference": 0.075, "mean_absolute_difference_as_percent_of_the_mean_size": 2.5, "mean_absolute_difference_in_changes_between_members_as_percent_of_their_mean_size": 3.6}, "RPBE against r²SCAN": {"on_each_member's_sign": {"agree": 2, "disagree": 0}, "on_each_pair's_order": {"agree": 1, "disagree": 0}, "mean_difference": -0.425, "mean_absolute_difference_as_percent_of_the_mean_size": 11.3, "mean_absolute_difference_in_changes_between_members_as_percent_of_their_mean_size": 0.9}, "HSE06 against r²SCAN": {"on_each_member's_sign": {"agree": 2, "disagree": 0}, "on_each_pair's_order": {"agree": 1, "disagree": 0}, "mean_difference": -0.005, "mean_absolute_difference_as_percent_of_the_mean_size": 3.3, "mean_absolute_difference_in_changes_between_members_as_percent_of_their_mean_size": 4.7}}}]}